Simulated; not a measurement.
{"formula": "Y2S3", "space_group": "P2_1/m", "property": "Seebeck coefficient against doping and temperature", "of": {"carriers": "holes"}, "method": {"name": "Boltzmann equation at a constant relaxation time, on r²SCAN's bands with spin–orbit coupling", "program": "The DFT code and BoltzTraP2 26.3.1", "known_error": "In our only tests with gaps over 1 eV in r²SCAN, on three oxides and TiCoSb, whose gaps reach 2.2 eV, it fell short of all 14 measured coefficients, typically by a third. Our checks add no k-points between the lines that a note describes, so a value can occasionally be off by several times what they show, above all where many bands cross near an edge, as in a supercell."}, "notes": ["Each mass is that of one parabolic band with as many holes and the same conductivity or Seebeck coefficient.", "The values without an axis are for grains of all orientations side by side. In so low a symmetry the axes are the conductivity's principal ones, which are found anew at each doping and temperature.", "While one sign of carrier conducts, the coefficient depends on how the relaxation time changes with energy, and not on its length. The second set of values has scattering in proportion to the density of states, which in doped crystals missed measurements by more, nearly always falling short, and sometimes had the wrong sign.", "The highest power factor is sought among the dopings of 10¹⁷ to 10²¹ per cm³ that give the coefficient the carriers' own sign, and leave the Fermi level within 0.5 eV of the gap.", "Doping only moves the Fermi level in the static crystal's bands, which is crude at 10²¹ per cm³. Phonon drag and polarons are left out, and whether the crystal can be so doped or so heated isn't calculated.", "The remaining notes are on the crystal's structure and ground state.", "A real form can lie above another if it is made at high pressure or temperature. DFT can also misrank two forms, as r²SCAN puts rutile above anatase, and hcp Co above bcc.", "The gap in r²SCAN is typically 20 to 30% too narrow, by our tests."], "caution": "The crystal's structure or ground state is in some doubt; see the notes after the results.", "structure": {"cell": {"a": 10.201, "b": 4.033, "c": 17.646, "beta": 98.63}, "sites": [["Y", "2e", 0.013, 0.25, 0.101], ["Y", "2e", 0.3112, 0.25, 0.4798], ["Y", "2e", 0.3126, 0.25, 0.7796], ["Y", "2e", 0.3757, 0.25, 0.0699], ["Y", "2e", 0.6702, 0.25, 0.7185], ["Y", "2e", 0.9513, 0.25, 0.3852], ["S", "2e", 0.1323, 0.25, 0.9687], ["S", "2e", 0.1816, 0.25, 0.3184], ["S", "2e", 0.2306, 0.25, 0.6273], ["S", "2e", 0.4484, 0.25, 0.9248], ["S", "2e", 0.4928, 0.25, 0.2319], ["S", "2e", 0.5491, 0.25, 0.5757], ["S", "2e", 0.7897, 0.25, 0.8687], ["S", "2e", 0.8619, 0.25, 0.2177], ["S", "2e", 0.8844, 0.25, 0.5327]], "relaxed_in": "r²SCAN", "starting_structure": "a measured one from the Crystallography Open Database"}, "values": {"net_doping_per_cm3": [1e+18, 1e+19, 1e+20, 1e+21], "seebeck_coefficient_microvolt_per_K": {"300 K": [494, 298, 123, 42], "600 K": [586, 389, 200, 73], "900 K": [645, 448, 255, 103]}, "seebeck_coefficient_with_scattering_by_density_of_states_microvolt_per_K": {"300 K": [437, 243, 78, 13], "600 K": [535, 338, 154, 24], "900 K": [591, 393, 202, 41]}, "seebeck_coefficient_by_axis_microvolt_per_K": {"best conducting": {"300 K": [471, 276, 149, 31], "600 K": [613, 415, 224, 67], "900 K": [664, 466, 271, 102]}, "second": {"300 K": [516, 321, 108, 48], "600 K": [564, 367, 180, 62], "900 K": [624, 426, 234, 86]}, "third": {"300 K": [503, 304, 89, 87], "600 K": [558, 359, 161, 125], "900 K": [627, 429, 242, 141]}}, "conductivity_over_relaxation_time_1e18_per_ohm_m_s": {"300 K": [0.022, 0.21, 1.7, 10], "600 K": [0.016, 0.15, 1.4, 9.9], "900 K": [0.013, 0.13, 1.2, 9.2]}, "conductivity_over_relaxation_time_by_axis_1e18_per_ohm_m_s": {"best conducting": {"300 K": [0.029, 0.28, 2.3, 19], "600 K": [0.022, 0.22, 2.1, 18], "900 K": [0.02, 0.2, 2.0, 16]}, "second": {"300 K": [0.025, 0.25, 2.0, 9.0], "600 K": [0.017, 0.17, 1.5, 8.1], "900 K": [0.013, 0.12, 1.2, 7.4]}, "third": {"300 K": [0.011, 0.11, 0.87, 3.5], "600 K": [0.0074, 0.072, 0.57, 3.7], "900 K": [0.0054, 0.053, 0.47, 3.6]}}, "undoped_seebeck_coefficient_microvolt_per_K": {"900 K": -345}, "undoped_seebeck_coefficient_with_scattering_by_density_of_states_microvolt_per_K": {"900 K": -510}, "undoped_seebeck_coefficient_by_axis_microvolt_per_K": {"best conducting": {"900 K": -578}, "second": {"900 K": 168}, "third": {"900 K": 497}}, "undoped_conductivity_over_relaxation_time_1e18_per_ohm_m_s": {"900 K": 3.4e-05}, "undoped_conductivity_over_relaxation_time_by_axis_1e18_per_ohm_m_s": {"best conducting": {"900 K": 7.4e-05}, "second": {"900 K": 2.1e-05}, "third": {"900 K": 7.5e-06}}, "undoped_carriers_of_each_sign_per_cm3": {"900 K": 960000000000000.0}, "fermi_level_below_the_valence_band_top_eV": {"300 K": [-0.09, -0.03, 0.05, 0.27], "600 K": [-0.24, -0.12, 0.01, 0.26], "900 K": [-0.41, -0.23, -0.04, 0.23]}, "conductivity_mass_in_electron_masses": {"300 K": [1.3, 1.3, 1.6, 2.7], "600 K": [1.8, 1.8, 2.0, 2.8], "900 K": [2.2, 2.2, 2.3, 3.1]}, "seebeck_mass_in_electron_masses": {"300 K": [1.0, 1.0, 1.0, 1.4], "600 K": [1.0, 1.0, 1.0, 1.2], "900 K": [1.1, 1.1, 1.1, 1.2]}, "highest_power_factor_over_relaxation_time_1e10_W_per_m_K2_s": {"300 K": 2.8, "600 K": 5.8, "900 K": 10}, "doping_at_that_power_factor_per_cm3": {"300 K": 5e+19, "600 K": 2e+20, "900 K": 5e+20}, "seebeck_coefficient_at_that_power_factor_microvolt_per_K": {"300 K": 165, "600 K": 161, "900 K": 138}, "gap_of_these_bands_eV": 1.87}, "ground_state": {"method": "r²SCAN", "program": "dft", "energy_above_hull_meV_per_atom": 9, "magnetic_order": "none"}, "notes_on_the_results": {"notes": ["The bands have a gap of 1.87 eV, against a gap of 1.87 eV without spin–orbit coupling.", "The sums count the calculated bands' states within 1.2 eV of the band edges, with BoltzTraP2's limit on the Fermi function's argument (fd._FD_XMAX) set to 60. For the second set, our script finds the mean squared velocity at each energy in bins of 0.005 meV, on up to eight randomly shifted k-meshes.", "BoltzTraP2 interpolated the bands from 344 k-points that symmetry leaves distinct, and misses further points near the edges by about 1 meV. The crystal's lattice planes lie up to 17.4 Å apart, so each k-point near a band edge was put on a line of 16 across the zone, at right angles to those planes. As a check, the sums were repeated with lines of half as many, and with a Fourier series that is smoother from one line to the next, each time with other random shifts. That changes the given tables of Seebeck coefficients and conductivities by 5% or less, with a coefficient's size taken as at least 86 μV/K and at most 500.", "The undoped values hang on the gap, and the coefficient above all on the assumption that electrons and holes have the same relaxation time. At 900 K they hold only for a perfect crystal, since a real one's defects can outnumber so few carriers. At 300 and 600 K so few carriers cross the gap that they aren't given.", "The remaining notes are on the crystal's structure and ground state.", "The crystal lies 9 meV per atom above another structure of this formula, one built by analogy with a form of Tm₂S₃, in space group Ia-3."]}, "run_times": {"this_property": ["r²SCAN+SOC single point with band energies, 3 runs (30 atoms, 16 k-points): from 37 s (bands at 14 k-points) to 89 s (bands at 62 k-points) on 16 vCPUs (AMD EPYC), summing to 2.9 min.", "r²SCAN+SOC single point with band energies, 2 runs (30 atoms, 16 k-points): 2.6 min (bands at 139 k-points) and 5.6 min (bands at 138 k-points) on 16 vCPUs (Intel Xeon).", "BoltzTraP2, band interpolation and Boltzmann transport, 3 runs (30 atoms, 22 bands): from 10 s (176 irreducible k-points) to 30 s (344 irreducible k-points) on 4 vCPUs (AMD EPYC), summing to 70 s.", "Together these used 3.0 vCPU-hours."]}}